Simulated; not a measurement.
{"formula": "InTa2Te4", "space_group": "Imm2", "property": "optical response and colour of a metal", "method": {"name": "r²SCAN+rVV10", "program": "dft", "known_error": "In our tests on 21 metals, its reflectance near 633 nm missed the measured one by 4 percentage points in the median, but by 19 to 28 in copper, TiN and AuAl₂, and in an earlier test by 38 in VN."}, "notes": ["The spectrum is that of independent particles, without local fields or spin–orbit coupling. The free electrons' damping isn't calculated, but taken as 0.1 eV. The transitions between bands are smeared by 0.1 eV, and their lifetimes, which would smooth peaks and dips, are left out.", "A reflectance is a flat surface's at normal incidence, and the colour is that of its mirror reflection in daylight. They and ε are means over polarisations. The film is free-standing and has that mean ε, and the sunlight is AM1.5G. The sphere is far smaller than the wavelength, and a value for a range is a mean over photon energy.", "The lowest plasmon is taken as the first energy at which ε₁ rises through zero with an ε₂ under 2, or under 5 if that zero is sharp. The strongest peak of energy loss can lie far higher. Over 8 eV ε₁ often grazes zero, so the plasmon can be many eV wide, and another zero could have counted. Its energy hasn't been tested against measurement."], "structure": {"cell": {"a": 3.719, "b": 17.239, "c": 6.423}, "sites": [["In", "2a", 0, 0, 0], ["Ta", "4d", 0, 0.2502, 0.0067], ["Te", "4d", 0, 0.1459, 0.672], ["Te", "4d", 0, 0.3533, 0.6742]], "relaxed_in": "r²SCAN+rVV10", "starting_structure": "a guess, made by putting other elements into another crystal's structure, and relaxing or resizing it with learned potentials"}, "values": {"unscreened_plasma_energy_of_free_electrons_eV": 1.85, "least_unscreened_plasma_energy_over_polarisations_eV": 0.57, "polarisation_of_plasmon_and_onset": "along c", "lowest_plasmon_eV": 16.9, "interband_onset_eV": null, "reflectance_percent": {"450 nm": 39, "550 nm": 39, "633 nm": 40, "650 nm": 39}, "permittivity_at_633_nm": {"ε1": 15, "ε2": 9.0}, "interband_ε2": {"0.5 eV": 5.2, "0.75 eV": 3.4, "1 eV": 3.2, "1.25 eV": 2.7, "1.5 eV": 8.1, "2 eV": 9.7, "3 eV": 10, "5 eV": 12}, "colour_CIELAB": {"L*": 69, "a*": -1, "b*": 1, "C*": 1}, "sunlight_absorbed_by_an_opaque_piece_percent": 63, "daylight_through_a_10_nm_film_percent": 34, "width_of_hyperbolic_range_eV": 0.0, "absorption_of_a_small_sphere_in_water_um2_per_um3": {"400 to 700 nm": 8.9, "700 to 1350 nm": 2.5}, "mean_interband_ε2_from_800_to_2500_nm": 4.0}, "ground_state": {"method": "r²SCAN+rVV10", "program": "dft", "energy_above_hull_meV_per_atom": 94, "magnetic_order": "none"}, "notes_on_the_results": {"notes": ["The free electrons' plasma energy is 1.85 eV (2.0 along a, 0.6 along b and 2.5 along c). The plasmon is given for light polarised along c, where the crystal conducts best. That polarisation's ε₁ first rises through zero at 0.63 eV, but with an ε₂ of 4.2 that is too damped to count as a plasmon. With such a loss a zero counts only if its width is under a fifth of its energy, and this one's width is 0.15 eV, which depends on the assumed damping. The lowest zero that is sharp, or has little loss, is the plasmon at 16.90 eV. By axis, the lowest plasmons are: 0.61 eV along a, none under 8 eV (a zero at 0.52 eV is too damped) along b and none under 8 eV (a zero at 0.63 eV is too damped) along c.", "Up to 8 eV, the mean ε₂ of the transitions between bands has local peaks of 12 at 2.5 eV and 17 at 4.0 eV. For light polarised along c, the ε₂ of the transitions between bands is already over 1 at 0.3 eV, the lowest energy that is looked at, so no onset is given. A clear window, in which it stays under 1 just above the plasmon, is looked for only where the plasmon lies under 5 eV.", "At 633 nm, depending on the polarisation, it reflects 39% along a, 40% along b and 41% along c, a contrast of 2 points.", "Between 0.5 and 5 eV, a small sphere of it in water absorbs with its most prominent peak at 0.57 eV, where its cross-section for each volume is 11 μm² per μm³ and ε is −2.5 + 3.7i for the polarisation that absorbs most. By 5 eV that cross-section has risen further, to 49. The sphere's plasmon needs ε₁ near −3.5 and a small ε₂.", "From 4.35 eV to 5.00 eV, ε₁ is negative for one polarisation and positive for another, and that is the widest of several such stretches. But to count as hyperbolic it has to be larger in size than ε₂ in both, and no such range is 0.05 eV wide. Within that stretch it comes nearest at 4.71 eV, where ε is −2.4 + 11i along a, 3.3 + 15i along b and −0.84 + 12i along c."]}, "run_times": {"this_property": ["r²SCAN+rVV10 single point with independent-particle optics (7 atoms, 320 k-points, 160-point k-mesh for the optics, 119 bands, k·p interpolation between the k-points): 69 s on 4 vCPUs (AMD EPYC)."]}}